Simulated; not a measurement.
{"formula": "CaGa2P2", "space_group": "P6_3/mmc", "property": "large polarons", "method": {"name": "r²SCAN, by Fröhlich's model and Feynman's solution of it, from the band masses, the Born charges and the vibrations at Γ", "program": "dft", "known_error": "In our tests on six simple semiconductors and halides, the electrons' coupling lay within 20% of the value that follows from measurements in five (listed by Devreese, arXiv:cond-mat/0004497) and was half of it in CuCl (whose measured phonon we took from memory), and holes, edges of d or f bands and compounds of Pb, Bi or Po weren't tested."}, "notes": ["Masses are in electron masses, at the polar phonons' energy from each band edge, and α is the Fröhlich coupling. The model leaves out short-range forces, which can trap a carrier whatever its α."], "caution": "Some of these results are doubtful; see the notes after them.", "structure": {"cell": {"a": 3.839, "c": 16.397}, "sites": [["Ca", "2a", 0, 0, 0], ["Ga", "4f", "1/3", "2/3", 0.1754], ["P", "4f", "1/3", "2/3", 0.6154]], "relaxed_in": "r²SCAN", "starting_structure": "a calculated one from the Materials Project"}, "values": {"electron_frohlich_coupling": 0.434, "electron_polaron_binding_meV": 18, "electron_polaron_mass_m_e": 0.37, "hole_frohlich_coupling": 0.278, "hole_polaron_binding_meV": 12, "hole_polaron_mass_m_e": 0.19, "mean_longitudinal_polar_phonon_meV": 41}, "ground_state": {"method": "r²SCAN", "program": "dft", "energy_above_hull_meV_per_atom": 0, "magnetic_order": "none"}, "notes_on_the_results": {"notes": ["ε∞ is 10.41 and ε₀ is 16.1, and 1/ε∞ − 1/ε₀, as a mean over directions, is 0.0339. The longitudinal polar modes that screen most lie between 35 and 45 meV.", "Electrons, at M: the conductivity mass is 0.34, and α uses ⟨√m⟩² = 0.48. Summed over the polar modes, α is 0.43, and with a mean phonon of 41 meV the length √(ħ/2mω) is 13.9 Å. The polaron is bound by 17.9 meV, and its mass is 0.37. With the band's anisotropy, the coupling is taken to add to the polaron's mass as α = 0.63 would in a round band. By direction and band, the masses run from about 0.13 to 1.6 or more, so one mass stands for them only roughly.", "Holes, at Γ: the conductivity mass is 0.18, and α uses ⟨√m⟩² = 0.21. Summed over the polar modes, α is 0.28, and with a mean phonon of 41 meV the length √(ħ/2mω) is 21.0 Å. The polaron is bound by 11.6 meV, and its mass is 0.19. With the band's anisotropy, the coupling is taken to add to the polaron's mass as α = 0.34 would in a round band. By direction and band, the masses run from about 0.088 to 0.36 or more, so one mass stands for them only roughly.", "With so narrow a calculated gap, ε∞ and a light band's mass can be far off, and the polarons' values with them.", "The remaining notes are on the crystal's structure and ground state.", "In r²SCAN, a gap as narrow as this crystal's is often half the real one, or less."]}, "run_times": {"this_property": ["r²SCAN DFPT Γ-point phonons, permittivity and Born charges with their ground state (10 atoms, 128 k-points, 784-point k-mesh for the field's response in a reduced basis): 3.2 min on 16 vCPUs (AMD EPYC).", "r²SCAN single point with band energies, 2 runs (10 atoms, 128 k-points): 7 s (bands at 49 k-points) and 7 s (bands at 42 k-points) on 4 vCPUs (AMD EPYC).", "Together these used 53 vCPU-minutes."]}}